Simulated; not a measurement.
{"material": "amorphous As₂₇Te₇₃", "nominal_atomic_percent": {"As": 27.0, "Te": 73.0}, "how_its_cells_were_made": "A learned potential (a NEP) cooled 6 melts of about 100 atoms (starting temperature 1200 K) at 0.7 to 2.1 K/ps, under 0.3 GPa, and another, PET-MAD, annealed them. VASP, in r²SCAN+rVV10 without spin, then relaxed each glass's atoms and volume at 0 K. The melts were cooled under a load, which was chosen to bring six trial glasses near their measured densities. So fast a quench leaves more disorder than a real glass has, and the composition may really crystallise or unmix.", "cell": "Number 6 of 6. One cell's values scatter about the glass's.", "atoms_in_the_cell": {"As": 28, "Te": 75}, "structure": {"method": "A learned potential's quench, last relaxed in r²SCAN+rVV10 by our DFT code.", "cubic_cell_side_angstrom": 15.198, "positions_angstrom": {"As": [[3.49, 13.22, 13.02], [11.13, 5.48, 12.24], [7.41, 8.68, 1.87], [2.39, 11.74, 9.42], [1.66, 10.2, 5.54], [11.28, 9.85, 0.51], [3.92, 13.41, 2.93], [0.59, 7.58, 14.21], [7.88, 2.44, 11.56], [0.74, 13.35, 10.32], [5.68, 1.32, 11.51], [4.33, 6.27, 13.63], [8.14, 5.41, 6.78], [14.79, 10.89, 4.29], [2.26, 12.5, 6.28], [1.01, 13.85, 4.6], [8.75, 9.3, 7.98], [7.59, 0.46, 5.86], [12.64, 12.19, 12.11], [9.59, 3.76, 5.58], [4.47, 5.52, 7.61], [3.24, 6.62, 5.73], [12.15, 6.31, 14.33], [15.1, 13.11, 6.7], [15.16, 6.51, 6.89], [4.13, 3.16, 12.23], [14.5, 5.47, 13.89], [7.82, 14.35, 9.3]], "Te": [[12.2, 14.21, 8.65], [11.52, 3.78, 1.28], [13.01, 9.84, 5.9], [0.38, 3.92, 7.11], [13.96, 6.59, 10.42], [2.22, 5.12, 9.08], [7.67, 9.06, 14.45], [5.27, 8.19, 4.89], [3.58, 4.53, 4.28], [4.83, 7.69, 9.15], [12.44, 1.23, 5.79], [3.69, 0.79, 2.4], [5.25, 8.72, 13.17], [1.65, 2.63, 13.96], [1.06, 9.52, 8.76], [14.68, 9.23, 11.06], [3.09, 14.63, 10.85], [0.18, 15.1, 8.34], [2.31, 2.62, 10.29], [13.53, 11.21, 0.71], [8.28, 0.68, 3.31], [12.71, 6.68, 7.94], [8.09, 12.68, 2.79], [9.83, 0.27, 14.53], [15.08, 14.13, 14.22], [5.61, 13.94, 6.08], [5.6, 0.63, 0.26], [5.46, 3.5, 0.23], [5.82, 2.56, 5.44], [14.8, 9.24, 2.21], [8.76, 5.67, 13.41], [3.32, 10.03, 3.49], [11.73, 8.68, 13.38], [6.11, 12.65, 12.8], [12.71, 14.24, 3.98], [11.84, 7.96, 2.32], [13.15, 3.13, 10.06], [7.94, 7.76, 9.91], [13.24, 11.74, 9.57], [9.14, 7.73, 5.84], [9.22, 6.81, 2.16], [14.26, 4.5, 1.16], [4.95, 9.8, 7.35], [10.01, 12.02, 11.99], [3.39, 10.04, 0.01], [1.87, 1.08, 4.96], [14.86, 6.51, 4.32], [8.34, 3.05, 14.18], [9.14, 0.08, 11.42], [11.02, 10.56, 4.14], [1.92, 12.02, 1.68], [3.95, 1.22, 7.16], [9.41, 4.99, 9.03], [5.69, 12.76, 1.11], [7.16, 11.63, 5.16], [5.65, 6.72, 2.22], [6.09, 2.16, 9.06], [5.45, 5.2, 11.31], [13.7, 3.61, 4.67], [11.56, 5.46, 5.0], [10.33, 13.23, 4.96], [14.79, 1.41, 0.26], [10.11, 12.65, 14.74], [2.67, 3.96, 1.01], [11.02, 2.65, 8.37], [2.62, 7.21, 0.75], [2.22, 6.97, 12.22], [13.26, 14.72, 12.17], [11.56, 1.03, 1.48], [11.83, 2.96, 12.49], [9.8, 12.69, 8.74], [2.43, 11.03, 12.01], [8.07, 3.53, 3.41], [6.45, 12.18, 10.16], [10.6, 8.84, 9.81]]}}, "density": {"method": "The volume that VASP's r²SCAN+rVV10 gave after the learned potential's quench.", "known_error": "It was about 4% under the measured density in 32 chalcogenide glasses and films.", "g_per_cm3": 5.52}, "thermal_conductivity": {"method": "Calculated by the harmonic theory of Allen and Feldman, in r²SCAN+rVV10 without spin, by our plane-wave PAW DFT code. That relaxed the cell's atoms again at its volume, to 0.003 eV/Å, and found its force constants by perturbation theory, at 300 eV and Γ. They were interpolated to 4×4×4 wavevectors. The long-ranged forces of the Born charges are left out in this cell, where the filled and empty levels at that k-point, which may be a defect's, lie within 0.5 eV, and the levels there are smeared by 0.05 eV. A mode's diffusivity sums its couplings to the others by the heat flux, and we gave that sum's delta function a Gaussian's standard deviation of 0.26 meV, which is four spacings of the lower half of the modes. The modes have Bose–Einstein statistics, and the structure is frozen at every temperature. Anharmonicity, the long free paths of sound waves, any electrons' heat and a film's interfaces are left out.", "known_error": "It usually reads low, and it failed its check on changes. For about 35 chalcogenide glasses and films at room temperature, it gave a median of about 0.75 of the measured value, and 0.6 to 1.15 for eight in ten. Most bulk selenides read about 0.7, as did Ge₂Sb₂Te₅, the best-measured film, while one laboratory's films and two Te-rich glasses mostly read high. It followed the changes among bulk Ge–Ga–Se glasses, but among like tellurides it did worse than assuming none. Other temperatures are unchecked, and many such glasses soften or crystallise below 600 K.", "cautions": ["Some of these results are doubtful; see the notes after them."], "at_300_k_w_per_m_k": 0.126, "along_x_y_and_z_at_300_k_w_per_m_k": [0.126, 0.134, 0.12], "by_temperature_w_per_m_k": {"100 K": 0.12, "150 K": 0.124, "200 K": 0.125, "250 K": 0.126, "300 K": 0.126, "400 K": 0.127, "500 K": 0.127, "600 K": 0.127}, "notes_on_the_results": {"cautions": ["In this cell, some interpolated modes away from Γ are imaginary, and are left out."]}}, "notes_on_the_results": {"remarks": ["1 of the 6 melts showed Bragg peaks at first, and ended amorphous only when cooled again, faster."]}, "run_times": ["r²SCAN+rVV10 relaxation, perturbation theory and Allen–Feldman sums in our DFT code (103 atoms): 3,563 s on 16 vCPUs (AMD EPYC)."]}